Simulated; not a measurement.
{"formula": "TbScO3", "space_group": "Pnma", "property": "relaxed structure and ground state", "method": {"name": "rev-vdW-DF2", "program": "VASP 6.6.1", "in_general": "The crystal is relaxed with density functional theory in VASP, a plane-wave PAW code, using rev-vdW-DF2, a nonlocal van der Waals functional, with spin. DFT starts from a learned potential's guess (PET-MAD or PET-OMat) where that lies near the starting structure, and from the starting structure too where the guess goes far. A few collinear magnetic orders are tried wherever a moment survives, and the relaxation keeps the starting symmetry unless such an order lowers it. All this is at 0 K, for perfectly ordered crystals, without zero-point energy, spin–orbit coupling or a Hubbard U. VASP gives the energies, forces and stresses, and our own optimiser moves the atoms and the cell, with the stress corrected for the finite cutoff.", "caveats": ["Holding 4f in the core can leave false steps in formation energy against La and Lu, which keep it in the valence. We haven't measured them in rev-vdW-DF2. A frozen 4f shell overstates the lanthanides' contraction. In our r²SCAN tests against measured cells, insulators' volumes were typically 2% too large with Pr or Nd and 1 to 2% too small with Dy to Tm, against 0.5% too large with Y, La or Lu.", "Tb's filled 4f level can really lie above the anions' bands, and narrow the gap greatly. Tb₂O₃'s measured optical gap is 3.8 eV (quoted by Gillen et al., arXiv:1208.0503), while in our test HSE06 gave 5.1 with that shell frozen.", "Our PAW files hold the 4f electrons of Tb in the core, as those of a trivalent ion, so its 4f moments and levels are left out unless a method treats that shell by name."]}, "notes": ["Tb is calculated as trivalent, with its 4f electrons held in the core, so their moment and levels are left out."], "structure": {"cell": {"a": 5.736, "b": 7.907, "c": 5.436}, "sites": [["Tb", "4c", 0.0637, 0.25, 0.4806], ["Sc", "4a", 0, 0, 0], ["O", "4c", 0.4469, 0.25, 0.6266], ["O", "8d", 0.1941, 0.5659, 0.6911]], "relaxed_in": "rev-vdW-DF2", "starting_structure": "a measured one from the Crystallography Open Database", "before_relaxation": {"space_group": "Pnma", "cell": {"a": 5.729, "b": 7.917, "c": 5.465}, "sites": [["Tb", "4c", 0.0595, 0.25, 0.4836], ["Sc", "4a", 0, 0, 0], ["O", "4c", 0.4449, 0.25, 0.6202], ["O", "8d", 0.2007, 0.5564, 0.6918]]}}, "values": {"volume_Å3_per_atom": 12.33, "density_g_per_cm3": 6.79, "formation_energy_eV_per_atom": -3.755, "band_gap_eV": 4.48, "least_direct_gap_eV": 4.48, "magnetic_order_without_4f_moments": "none"}, "measured": ["Measured at an unlisted temperature: a = 5.729 Å, b = 7.917 Å and c = 5.465 Å (Liferovich and Mitchell, Journal of Solid State Chemistry 177, 2188, 2004; COD 1534045). The relaxed volume is 0.5% smaller. In the measured cell, the relaxed fractional coordinates put every atom within 0.09 Å of its measured place."], "notes_on_the_results": {"notes": ["Relaxed TbScO₃: space group Pnma, 20 atoms in the primitive cell, 12.33 Å³ per atom, 6.79 g/cm³", "Neighbours: Tb has 8 O at 2.24 to 2.85 Å [1 more O at 3.37 Å]. Sc has 6 O (2 at 2.08, 2 at 2.10 and 2 at 2.12 Å) [ScO₆ octahedron]. O1 has 2 Sc at 2.12 Å and 2 Tb at 2.24 and 2.34 Å. O2 has 2 Sc at 2.08 and 2.10 Å and 3 Tb (1 at 2.28, 1 at 2.55 and 1 at 2.85 Å). The shortest Tb–Sc distance is 3.19 Å, Tb–Tb 3.81 Å and Sc–Sc 3.95 Å.", "Formation energy: −3.755 eV per atom, from hcp Tb (space group P6_3/mmc), hcp Sc (space group P6_3/mmc) and O₂ molecules.", "Holding 4f in the core can leave false steps in formation energy against La and Lu, which keep it in the valence. We haven't measured them in rev-vdW-DF2. A frozen 4f shell overstates the lanthanides' contraction. In our r²SCAN tests against measured cells, insulators' volumes were typically 2% too large with Pr or Nd and 1 to 2% too small with Dy to Tm, against 0.5% too large with Y, La or Lu. Tb's filled 4f level can really lie above the anions' bands, and narrow the gap greatly. Tb₂O₃'s measured optical gap is 3.8 eV (quoted by Gillen et al., arXiv:1208.0503), while in our test HSE06 gave 5.1 with that shell frozen.", "Magnetism: no moments survive from a start with parallel spins. Tb's 4f moment is left out, since its 4f electrons are held in the core.", "Band gap (rev-vdW-DF2): 4.48 eV, direct, at Γ."]}, "run_times": {"this_calculation": ["VASP, rev-vdW-DF2 single point, 2 runs (20 atoms): 84 s (24 k-points, spin-polarised, light settings) and 2.2 min (90 k-points) on 32 vCPUs (Intel Xeon).", "The learned potential PET-OMat, finite-difference Hessian to precondition DFT's relaxation (20 atoms): 13 s on 4 vCPUs (AMD EPYC).", "VASP, rev-vdW-DF2 relaxation (20 atoms, 24 k-points, 3 steps): 2.6 min on 32 vCPUs (Intel Xeon).", "VASP, rev-vdW-DF2 single point with band energies (20 atoms, 36 k-points, bands at 74 k-points): 2.9 min on 32 vCPUs (Intel Xeon).", "Together these used 4.8 vCPU-hours."]}}